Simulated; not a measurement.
{"formula": "CaPaCl6", "space_group": "C2/m", "property": "refractive index and optical absorption", "method": {"name": "r²SCAN+rVV10 by independent particles, moved to HSE06's gap, without excitons, local fields, phonons or spin–orbit coupling", "program": "dft", "known_error": "We have no test on magnets, and in our tests on 54 other crystals with direct gaps over 1.2 eV, it missed the refractive index measured below the gap by 3% on average."}, "notes": ["Spin–orbit coupling, which is left out, splits a partly filled f shell, and may change the gap and this spectrum markedly.", "The onsets share the error of HSE06's gap. We have no test on such magnets, and in our tests on four magnetic dioxides of actinides HSE06 missed the measured gap by 0.3 eV on average.", "Coordinates of k are in the reciprocal axes of the conventional cell.", "The remaining notes are on the crystal's structure and ground state.", "Few compounds of Pa have been made, so a missing competing phase is likelier than usual.", "A partly filled 5f shell has several states in r²SCAN, and a calculation can end in one that is up to 0.1 eV per atom above the lowest, with another gap and another ranking of the magnetic orders.", "r²SCAN puts the filled 5f levels of protactinium too high and the empty ones too low, so the real gap may be much wider than r²SCAN's, as it was by 1.5 to 2 eV in our tests of three dioxides.", "With spin–orbit coupling a gap in r²SCAN+rVV10 is usually too narrow, so it needn't be nearer the real one than the gap without.", "r²SCAN+rVV10 can choose the wrong magnetic order, or give one to a crystal that really has none."], "caution": "Some of these results are doubtful; see the notes after them.", "structure": {"cell": {"a": 6.723, "b": 10.93, "c": 6.712, "beta": 105.83}, "sites": [["Ca", "2a", 0, 0, 0], ["Pa", "2d", 0, 0.5, 0.5], ["Cl", "4i", 0.2475, 0, 0.7399], ["Cl", "8j", 0.2395, 0.3368, 0.7474]], "relaxed_in": "r²SCAN+rVV10", "starting_structure": "a calculated one from the Open Quantum Materials Database"}, "values": {"refractive_index_at_long_wavelengths": 1.7, "electronic_permittivity": 2.9, "refractive_index_at_589_nm": 1.73, "refractive_index_at_589_nm_by_polarisation": {"along b": 1.7, "at 35° from c": 1.73, "at 50° from a": 1.75}, "birefringence_at_long_wavelengths": 0.042, "birefringence_at_589_nm": 0.045, "abbe_number": 44, "onset_of_direct_absorption_at_1_per_μm_eV": 4.55, "onset_above_band_gap_eV": 1.28, "onset_of_direct_absorption_at_10_per_μm_eV": 6.43, "direct_absorption_at_589_nm_per_μm": 0, "efficiency_of_an_ideal_solar_cell_0.5_μm_thick_by_direct_absorption_percent": 0.3}, "ground_state": {"method": "r²SCAN+rVV10", "program": "dft", "energy_above_hull_meV_per_atom": 39, "magnetic_order": "ferromagnetic", "kind_of_order_is_decided_in_this_method": false}, "notes_on_the_results": {"notes": ["Every transition is moved up by 2.09 eV, which makes the least direct gap 3.29 eV, as in HSE06. The band gap in HSE06 is 3.27 eV, and without phonons nothing is absorbed between the two.", "The transition across r²SCAN+rVV10's least direct gap, at the zone-boundary point k = (0, 1, 0.5), is forbidden or nearly so: its Kane energy 2|p|²/m is under 0.01 eV. No transition at that point up to 3.0 eV higher has a mean Kane energy of 1 eV.", "Direct absorption that is under 1 per μm, but can still matter in a thick piece, begins at the least direct gap of 3.29 eV.", "Some polarisation reaches 1 per μm at 4.47 eV, and at 4.79 eV all of them do, a spread of 0.32 eV. The first polarisation lies at 31° from a and the last at 41° from c, 83° apart.", "Up to 10 eV, the mean ε₂, smoothed by 0.1 eV, has peaks of 0.30 at 5.0 eV, 1.9 at 6.9 eV and 4.5 at 8.8 eV.", "The shift exceeds the gap that it corrects, so the strength of the absorption near the edge is uncertain. Where that absorption is strong, the index is uncertain too, even at long wavelengths. In a magnet one shift for all transitions is crude, and those within an ion's own shell, which colour many such crystals, are missing. Local fields would lower the index and the absorption most for light polarised perpendicular to its layers. In our tests on four layered semiconductors, that index less the one within the layers was 0.2 to 0.6 too high, so a large birefringence may be half the real one, and a small one many times too small or of the wrong sign. With Pa, spin–orbit coupling could lower the edge by anything from almost nothing to about 1.2 eV, and no value from this spectrum is corrected for that. If p, d or f levels of Pa form a band edge, spin–orbit coupling mixes them, which can brighten a weak or forbidden transition, though not one that parity forbids, and can shrink the spread between polarisations. r²SCAN+rVV10 misplaces the f levels of Pa, so the transitions from or to them are unreliable.", "The remaining notes are on the crystal's structure and ground state.", "Another structure of this formula, one from Alexandria in space group R-3, lies 16 meV per atom below the crystal.", "The ground state's moments on protactinium are the spins alone, without the orbital moments that spin–orbit coupling brings. The real moments on protactinium, and their order, may be quite different, or they may vanish.", "The magnetic order is undecided, since the lowest states are too close to rank with confidence.", "The gap depends on the order: in r²SCAN+rVV10 and on the same k-points, another state, with opposed spins and no net moment, has a gap that is 0.07 eV wider."]}, "run_times": {"this_property": ["HSE06 single point with band energies, 2 runs (8 atoms, 30 k-points, bands at 5 k-points, spin-polarised): 1.8 to 2.6 min each on 16 vCPUs.", "PBEsol+U single point, 2 runs (8 atoms, 18 k-points, spin-polarised): 13 to 16 s each on 4 vCPUs (Intel Xeon).", "PBEsol+U search for the lowest filling of the orbitals (8 atoms, 18 k-points, spin-polarised, light settings): 38 s on 4 vCPUs (Intel Xeon).", "r²SCAN+rVV10 single point with independent-particle optics, 2 runs (8 atoms, 192 k-points, spin-polarised): 42 s (1 k-point for the optics, 31 empty bands) and 2.2 min (60 empty bands, k·p interpolation between the k-points) on 16 vCPUs (AMD EPYC).", "Together these used 2.0 vCPU-hours."]}}